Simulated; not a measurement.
{"formula": "TlCo2O4", "space_group": "P2/m", "property": "magnetocrystalline anisotropy and orbital moments", "method": {"name": "r²SCAN with spin–orbit coupling, by second variation with a local stand-in for r²SCAN's exchange–correlation kernel in the spins' response", "program": "dft", "known_error": "Our tests hardly cover such a crystal, and so don't give its error."}, "notes": ["Orbital moments are means over a site's atoms, within atomic spheres, in second variation, and positive where parallel to the atom's spin.", "The finest k-mesh has 1,920 points, with 107 empty bands and a smearing of 0.1 eV.", "The anisotropy is for 0 K, and includes the dipolar energy. We haven't tested the orbital moments against measurements.", "The remaining notes are on the crystal's structure and ground state.", "In our tests on oxides, the gap in r²SCAN with a U missed measured ones by 0.5 eV on average, and was about as often too wide as too narrow.", "r²SCAN+U can choose the wrong magnetic order, or give one to a crystal that really has none."], "caution": "Some of these results are doubtful; see the notes after them.", "structure": {"cell": {"a": 4.828, "b": 2.892, "c": 6.655, "beta": 103.05}, "sites": [["Tl", "1a", 0, 0, 0], ["Co", "1f", 0, 0.5, 0.5], ["Co", "1g", 0.5, 0, 0.5], ["O", "2m", 0.2062, 0, 0.6479], ["O", "2n", 0.2841, 0.5, 0.3532]], "relaxed_in": "r²SCAN+U (U = 2.3 eV on Co)", "starting_structure": "a calculated one, made by putting other elements into a structure from the Materials Project or the Crystallography Open Database and relaxing it with the learned potential PET-OMat"}, "values": {"anisotropy_constant_MJ_per_m3": 0.067, "anisotropy_energy_meV_per_magnetic_atom": 0.038, "easy_axis": "[0.58 0 1]", "hard_axis": "[1 0 −0.16]", "direction_is_clear_of_the_known_error": false, "orbital_moments_μB": {"spins along [0.58 0 1]": {"Co1": 0.01}, "spins along b": {"Co1": 0.04}}}, "ground_state": {"method": "r²SCAN+U", "program": "dft", "energy_above_hull_meV_per_atom": 163, "magnetic_order": "antiferromagnetic"}, "notes_on_the_results": {"notes": ["In the calculated order, spins are opposed in all of the Co1–Co1 pairs at 2.89 Å. An element's sites are numbered as they come in the structure. The real crystal's pattern can be another.", "These values may be far off, even in sign, since it is an insulator whose Co has 3 of one spin's d orbitals, and 2 of the other's, over 80% full.", "Spin–orbit coupling is added to the collinear state by second variation. In r²SCAN the spin moments within atomic spheres are Co1 ±0.66 μB. This calculation leaves out the U, so its moments and gap differ from the ground state's.", "The easiest direction comes out as [0.58 0 1]. Spins along b cost 0.038 meV per magnetic atom more, and along [1 0 −0.16], the hardest, 1.189. The barrier between the first two is K = 0.067 MJ/m³, to within about 0.004 from the k-points and their smearing. K is less than semilocal functionals usually miss by in an insulator, so which direction is easier isn't settled.", "In meV per magnetic atom, the energy along b less that along [0.58 0 1] is made of +0.0346 from spin–orbit coupling in second variation and +0.0034 from the dipolar fields of every atom's moment, an anion's too (without a sample's shape). Half the change in each element's spin–orbit energy is Tl −0.0235, Co +0.0325, O +0.0145. That splits what two elements cause together equally between them, and would add up to the first part if second order were exact.", "The DFT code's own check of how the spins respond is poor here, so second variation may be far off a self-consistent result."]}, "run_times": {"this_property": ["r²SCAN single point with force-theorem magnetic anisotropy, 6 runs (14 atoms, spin-polarised): from 46 s (100 k-points) to 21 min (240 k-points, 1,920-point k-mesh for the non-self-consistent bands) on 16 vCPUs (Intel Xeon), summing to 44 min.", "r²SCAN single point with force-theorem magnetic anisotropy, stopped by an error, 6 runs (14 atoms, 240 k-points, spin-polarised): from 43 s to 23 min (1,920-point k-mesh for the non-self-consistent bands) on 16 vCPUs (Intel Xeon), summing to 52 min.", "r²SCAN single point with force-theorem magnetic anisotropy, stopped by an error, 2 runs (14 atoms, 240 k-points, 1,920-point k-mesh for the non-self-consistent bands, spin-polarised): 3.8 to 4.1 min each on 32 vCPUs (Intel Xeon).", "pymatgen, Ewald sums of magnetic dipoles: 1 s on 4 vCPUs (AMD EPYC).", "Together these used 30 vCPU-hours."]}}